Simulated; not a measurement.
{"material": "amorphous Dy₀.₆Al₀.₄O₀.₉₁N₀.₃₉ on monolayer MoSe₂", "family": "amorphous insulators on monolayer channels", "design": {"channel": "MoSe2", "host": "Dy", "guest": "Al", "share": 0.4, "nitrogen": 0.3}, "what": "one periodic stack of amorphous Dy₀.₆Al₀.₄O₀.₉₁N₀.₃₉ and monolayer MoSe₂, with two interfaces", "formula": "Al23Dy34Mo12H8N23O55Se24", "method": "A stack is periodic, with one perfect trigonal prismatic sheet of 12 formula units between the two faces of a film of the insulator. The film was melted and quenched alone by the learned potential PET-MAD, with every mass set to 25 u, and four hydrogens on each face, which extra anions balance (two H₂O in an oxide). Restraints kept it within 21 Å, the anions apart, and each hydrogen on an anion near its face. That potential, with D3's dispersion, laid the sheet on the film and set the stack's height. Then r²SCAN+rVV10 relaxed its atoms for up to about eight steps at Γ, and r²SCAN at one other k-point lined up the sheet and the film's middle by the potentials at their atoms. The insulator's edges are medians over 6 cells of the glass alone, which PET-MAD quenched and r²SCAN relaxed. They are from PBE0 with 1/ε∞ of exact exchange, in one snapshot of PET-MAD's zero-point and 300 K vibrations. The sheet is cut from the 2H crystal, as r²SCAN+rVV10 relaxes that. Its edges are the free sheet's in HSE06, each moved as spin–orbit coupling moves r²SCAN's. The code is our DFT code, but for the crystal, the spin–orbit shifts and the glass's ε∞, which are VASP's.", "check_against_measurements": {"summary": "This method failed its check, against 20 barriers for holes by photoemission on MoS₂ and WS₂ of one or more layers. A change of insulator was 1.31 eV off (root mean square), where 0.5 was allowed and predicting no change gives 1.28. The values were 1.0 eV off, and the worst, one each of TiO₂ and ZnO, 2.5 eV. Three changes of channel on silica were 0.95 eV off, against 0.57. Six conduction edges by internal photoemission were from 0.4 eV too low to 1.4 eV too high. These figures are from before hydrogen was tethered to the anions in the melt. The channel's gap, which the barrier for electrons subtracts, is unchecked, as are the density, the permittivity and the bonds.", "properties": {}}, "known_limit": "Where our DFT code holds a lanthanide's 4f shell in the core, it uses pslibrary's PAW files with an added f projector. That projector was set by agreement with VASP, so a repeat in VASP isn't wholly independent.", "caveats": ["The barriers rest on the dipoles of the film's faces, which the potential and the assumed amount of hydrogen set, and the standard errors leave that out. The potential feels no long-range field, and nothing keeps a film unpolarised. So a stack's barriers are for the film's middle, between faces whose own can differ by 2 eV. An insulator that is grown on a sheet may meet it quite differently, and its screening of the sheet's gap isn't included.", "A stack has a gap if r²SCAN gives it over 0.3 eV at its one k-point. The others are averaged in, and the mean is unsound if they are the majority.", "The learned potential treated Dy as Y. DFT has Dy with its 4f shell in the core, so the edges leave out any 4f levels.", "By our own rule, a cell is partly crystallised if its cations' strongest Bragg peak is over half a perfect crystal's. Glassy ones have 0.15 to 0.4 of it, and some lie between.", "The hybrid's gaps of these glasses can miss those of real films by about 2 eV either way. Silica's is 9.9 eV against a measured 8.9 (Afanas'ev and Stesmans, 2000).", "The quick quench leaves defects in some films, such as molecules of water, or silicon with under four anions."], "this_stack": {"electron_barrier_ev": 2.671, "hole_barrier_ev": -0.366, "r2scan_gap_at_one_k_point_ev": 0.112}, "mean_of_all_stacks": {"electron_barrier_ev": 2.353, "hole_barrier_ev": -0.049, "percent_with_a_gap": 68.75}, "partly_crystallised": false, "strongest_bragg_peak_of_the_cations": 0.164, "closest_pair_across_without_hydrogen": {"atoms": "Se–O", "angstrom": 2.8}, "hydrogens_on_no_anion": 0, "oxygens_with_two_or_more_hydrogens": 0, "quench_ps": 15.0, "structure_from_learned_potential": {"lattice_angstrom": [[11.46, 0.0, 0.0], [-5.73, 9.924, 0.0], [0.0, 0.0, 24.943]], "sites_fractional": [["Mo", 0.158, 0.6352, 0.0678], ["Se", 0.8229, 0.3028, 0.0021], ["Se", 0.825, 0.3007, 0.1345], ["Mo", 0.3218, 0.9661, 0.0678], ["Se", 0.9905, 0.6332, 0.0029], ["Se", 0.9923, 0.6359, 0.1353], ["Mo", 0.1556, 0.133, 0.0669], ["Se", 0.8226, 0.8028, 0.0038], ["Se", 0.825, 0.8042, 0.1348], ["Mo", 0.3231, 0.4692, 0.0668], ["Se", 0.9898, 0.1346, 0.0003], ["Se", 0.9905, 0.1367, 0.1333], ["Mo", 0.49, 0.8017, 0.0681], ["Se", 0.1568, 0.4692, 0.0001], ["Se", 0.1575, 0.4694, 0.1328], ["Mo", 0.4895, 0.3014, 0.0691], ["Se", 0.1551, 0.9654, 0.0013], ["Se", 0.1582, 0.9691, 0.1337], ["Mo", 0.6553, 0.6359, 0.0697], ["Se", 0.3245, 0.3007, 0.0009], ["Se", 0.3202, 0.3014, 0.1331], ["Mo", 0.8229, 0.9706, 0.0683], ["Se", 0.4917, 0.636, 0.0015], ["Se", 0.4863, 0.6333, 0.1345], ["Mo", 0.6565, 0.1338, 0.0682], ["Se", 0.324, 0.8013, 0.0011], ["Se", 0.3226, 0.8008, 0.1336], ["Mo", 0.8243, 0.4696, 0.0697], ["Se", 0.4885, 0.1342, 0.0025], ["Se", 0.4894, 0.1331, 0.1342], ["Mo", 0.9916, 0.8016, 0.0688], ["Se", 0.657, 0.4703, 0.0042], ["Se", 0.6555, 0.4687, 0.1355], ["Mo", 0.9917, 0.3028, 0.067], ["Se", 0.6564, 0.9685, 0.0012], ["Se", 0.656, 0.9685, 0.1351], ["O", 0.8321, 0.6591, 0.7129], ["Dy", 0.5784, 0.5073, 0.2572], ["O", 0.0185, 0.5188, 0.4874], ["O", 0.5445, 0.4195, 0.7383], ["Al", 0.4504, 0.7243, 0.4161], ["O", 0.1724, 0.8191, 0.5111], ["Al", 0.6441, 0.1495, 0.8154], ["N", 0.8195, 0.2862, 0.8218], ["Dy", 0.795, 0.0831, 0.7014], ["Dy", 0.0703, 0.4399, 0.5883], ["O", 0.5739, 0.7149, 0.3658], ["O", 0.8643, 0.2102, 0.5332], ["O", 0.45, 0.8633, 0.5593], ["O", 0.2613, 0.0478, 0.2826], ["Al", 0.455, 0.4728, 0.6908], ["Al", 0.9869, 0.3244, 0.7927], ["Dy", 0.0995, 0.6887, 0.4233], ["O", 0.4446, 0.9781, 0.4674], ["Dy", 0.8248, 0.3299, 0.4735], ["Al", 0.3211, 0.4913, 0.8084], ["N", 0.4621, 0.0475, 0.8425], ["Dy", 0.1881, 0.3926, 0.3509], ["Dy", 0.4621, 0.0995, 0.2636], ["Dy", 0.7482, 0.2659, 0.6043], ["O", 0.3812, 0.1176, 0.6992], ["O", 0.2253, 0.0662, 0.4598], ["O", 0.626, 0.3086, 0.9032], ["O", 0.0427, 0.0083, 0.237], ["Al", 0.5213, 0.0238, 0.4047], ["O", 0.5918, 0.2198, 0.762], ["Al", 0.4522, 0.2424, 0.7473], ["O", 0.0708, 0.7324, 0.8339], ["O", 0.6818, 0.2083, 0.2772], ["Dy", 0.2501, 0.0592, 0.3707], ["Dy", 0.1692, 0.6455, 0.7882], ["Dy", 0.4255, 0.2356, 0.8799], ["Al", 0.9999, 0.4891, 0.3367], ["Al", 0.0036, 0.0166, 0.7283], ["O", 0.5836, 0.7782, 0.4671], ["O", 0.8001, 0.0095, 0.2999], ["N", 0.7064, 0.1389, 0.4095], ["O", 0.6299, 0.5008, 0.3474], ["O", 0.0383, 0.9606, 0.7906], ["O", 0.1115, 0.317, 0.2483], ["Dy", 0.1512, 0.3114, 0.6832], ["Dy", 0.6591, 0.9734, 0.5175], ["N", 0.667, 0.699, 0.7842], ["N", 0.8322, 0.9135, 0.6999], ["O", 0.2092, 0.0873, 0.8854], ["O", 0.7815, 0.8774, 0.8679], ["Al", 0.2981, 0.1502, 0.6434], ["O", 0.9634, 0.7804, 0.4652], ["Dy", 0.9413, 0.6411, 0.5361], ["O", 0.613, 0.0794, 0.6584], ["O", 0.391, 0.4587, 0.3106], ["O", 0.0149, 0.6864, 0.6227], ["O", 0.469, 0.1154, 0.359], ["O", 0.2303, 0.6322, 0.5549], ["N", 0.5682, 0.6454, 0.6671], ["Dy", 0.4182, 0.1315, 0.5119], ["O", 0.1656, 0.1907, 0.3429], ["Al", 0.8129, 0.6062, 0.3396], ["O", 0.6417, 0.0067, 0.7752], ["Dy", 0.0257, 0.1629, 0.5067], ["Al", 0.1062, 0.9257, 0.4954], ["O", 0.3752, 0.6705, 0.8108], ["Dy", 0.6864, 0.2958, 0.36], ["O", 0.6415, 0.7287, 0.2512], ["O", 0.0035, 0.4685, 0.7531], ["O", 0.8337, 0.6465, 0.9021], ["N", 0.1781, 0.5995, 0.3422], ["N", 0.4738, 0.5826, 0.5587], ["N", 0.9461, 0.3141, 0.3301], ["O", 0.2043, 0.8528, 0.3663], ["Al", 0.3144, 0.7924, 0.5112], ["N", 0.0012, 0.1794, 0.7529], ["Dy", 0.1851, 0.8703, 0.6585], ["Al", 0.6359, 0.6906, 0.5965], ["Dy", 0.2133, 0.4925, 0.4793], ["Dy", 0.5941, 0.8188, 0.8201], ["N", 0.3526, 0.3331, 0.6426], ["N", 0.1458, 0.3916, 0.8309], ["Al", 0.6328, 0.4261, 0.5025], ["Al", 0.5956, 0.5215, 0.7992], ["Dy", 0.7913, 0.4229, 0.7469], ["O", 0.9293, 0.2588, 0.6466], ["N", 0.8848, 0.519, 0.3755], ["Dy", 0.7855, 0.7901, 0.4337], ["N", 0.328, 0.0394, 0.5963], ["N", 0.1843, 0.347, 0.5517], ["Dy", 0.2424, 0.2184, 0.26], ["Al", 0.4982, 0.5342, 0.3679], ["Dy", 0.8647, 0.2043, 0.2576], ["O", 0.0366, 0.988, 0.5416], ["Dy", 0.2167, 0.9501, 0.8216], ["O", 0.4626, 0.8619, 0.3708], ["Dy", 0.884, 0.1289, 0.3828], ["O", 0.2447, 0.8462, 0.7474], ["O", 0.4655, 0.3434, 0.5307], ["N", 0.4478, 0.4521, 0.8461], ["O", 0.0632, 0.2989, 0.4333], ["O", 0.8632, 0.9996, 0.4519], ["Al", 0.5196, 0.6023, 0.4882], ["O", 0.6195, 0.3135, 0.4508], ["O", 0.7446, 0.5142, 0.8152], ["O", 0.7835, 0.4307, 0.6601], ["O", 0.3266, 0.4449, 0.7399], ["N", 0.775, 0.431, 0.5411], ["N", 0.3982, 0.5227, 0.4282], ["Dy", 0.9094, 0.9114, 0.6124], ["Al", 0.7171, 0.7317, 0.7128], ["N", 0.3977, 0.8625, 0.2703], ["O", 0.7904, 0.6771, 0.5988], ["Dy", 0.8166, 0.4402, 0.8836], ["N", 0.1151, 0.0462, 0.669], ["Dy", 0.3834, 0.6836, 0.6179], ["Al", 0.4695, 0.9978, 0.6055], ["O", 0.206, 0.511, 0.6535], ["Dy", 0.1348, 0.186, 0.8282], ["O", 0.587, 0.1198, 0.5556], ["Al", 0.3652, 0.3953, 0.5712], ["O", 0.6669, 0.5888, 0.4786], ["O", 0.3287, 0.1937, 0.7964], ["N", 0.2961, 0.7006, 0.4493], ["O", 0.3755, 0.8592, 0.657], ["N", 0.8155, 0.6161, 0.265], ["Dy", 0.5821, 0.8459, 0.2985], ["Dy", 0.4637, 0.9889, 0.7279], ["O", 0.4606, 0.2915, 0.2436], ["Dy", 0.8735, 0.7536, 0.8245], ["Al", 0.2931, 0.785, 0.332], ["O", 0.8571, 0.7766, 0.3536], ["Al", 0.8465, 0.6027, 0.6489], ["Dy", 0.8567, 0.8392, 0.2699], ["N", 0.7168, 0.8757, 0.5801], ["H", 0.868, 0.5866, 0.2412], ["H", 0.3514, 0.8186, 0.2349], ["H", 0.11, 0.9831, 0.2483], ["H", 0.1476, 0.3933, 0.2243], ["H", 0.4753, 0.5079, 0.8807], ["H", 0.4551, 0.991, 0.8757], ["H", 0.8796, 0.702, 0.9325], ["H", 0.8075, 0.914, 0.9034]]}, "structure_after_r2scan": {"lattice_angstrom": [[11.46, 0.0, 0.0], [-5.73, 9.924, 0.0], [0.0, 0.0, 24.943]], "sites_fractional": [["Mo", 0.1653, 0.6255, 0.068], ["Se", 0.8298, 0.2945, 0.0027], ["Se", 0.8326, 0.2917, 0.136], ["Mo", 0.3285, 0.9582, 0.0684], ["Se", 0.9968, 0.6235, 0.004], ["Se", 0.9998, 0.6261, 0.1361], ["Mo", 0.1619, 0.1232, 0.0676], ["Se", 0.8292, 0.7924, 0.0042], ["Se", 0.8323, 0.7953, 0.1368], ["Mo", 0.3296, 0.4594, 0.0675], ["Se", 0.996, 0.125, 0.0012], ["Se", 0.9975, 0.1276, 0.1342], ["Mo", 0.497, 0.7928, 0.0692], ["Se", 0.1642, 0.4596, 0.0003], ["Se", 0.1647, 0.4605, 0.134], ["Mo", 0.4968, 0.2934, 0.0699], ["Se", 0.1613, 0.9562, 0.0011], ["Se", 0.1645, 0.96, 0.1356], ["Mo", 0.6634, 0.6271, 0.0713], ["Se", 0.3313, 0.2917, 0.0014], ["Se", 0.3257, 0.2913, 0.1343], ["Mo", 0.8302, 0.9605, 0.0694], ["Se", 0.4997, 0.6272, 0.0026], ["Se", 0.4927, 0.6237, 0.1363], ["Mo", 0.6633, 0.1262, 0.0692], ["Se", 0.3316, 0.793, 0.0015], ["Se", 0.3293, 0.7918, 0.1346], ["Mo", 0.8289, 0.4593, 0.0707], ["Se", 0.4961, 0.1267, 0.0029], ["Se", 0.495, 0.1245, 0.1357], ["Mo", 0.9977, 0.7929, 0.0698], ["Se", 0.6637, 0.4627, 0.0046], ["Se", 0.6616, 0.4587, 0.1376], ["Mo", 0.9985, 0.2939, 0.0678], ["Se", 0.6631, 0.9597, 0.0027], ["Se", 0.6632, 0.9598, 0.1364], ["O", 0.8282, 0.6569, 0.7115], ["Dy", 0.569, 0.5111, 0.2595], ["O", 0.0108, 0.5229, 0.4858], ["O", 0.5586, 0.4262, 0.7359], ["Al", 0.433, 0.7135, 0.4162], ["O", 0.1648, 0.817, 0.5122], ["Al", 0.6546, 0.157, 0.8096], ["N", 0.8274, 0.2995, 0.8162], ["Dy", 0.8021, 0.0934, 0.7002], ["Dy", 0.0519, 0.5001, 0.6271], ["O", 0.5482, 0.7034, 0.3632], ["O", 0.8408, 0.193, 0.5309], ["O", 0.4456, 0.858, 0.5583], ["O", 0.2493, 0.0596, 0.2845], ["Al", 0.4607, 0.4752, 0.69], ["Al", 0.9956, 0.3388, 0.7847], ["Dy", 0.0938, 0.6866, 0.4231], ["O", 0.4312, 0.9699, 0.4671], ["Dy", 0.8263, 0.329, 0.4719], ["Al", 0.3307, 0.5074, 0.8028], ["N", 0.4749, 0.0632, 0.8386], ["Dy", 0.1871, 0.396, 0.3711], ["Dy", 0.4503, 0.1052, 0.2656], ["Dy", 0.7502, 0.26, 0.5979], ["O", 0.3847, 0.1143, 0.6964], ["O", 0.2223, 0.0631, 0.4605], ["O", 0.6316, 0.322, 0.9088], ["O", 0.0317, 0.0143, 0.2367], ["Al", 0.5098, 0.0177, 0.4046], ["O", 0.6025, 0.2245, 0.7549], ["Al", 0.4626, 0.2473, 0.7409], ["O", 0.0795, 0.7443, 0.8311], ["O", 0.672, 0.2059, 0.277], ["Dy", 0.2399, 0.058, 0.3722], ["Dy", 0.1732, 0.6504, 0.786], ["Dy", 0.4345, 0.2401, 0.8747], ["Al", 0.9957, 0.4858, 0.337], ["Al", 0.0078, 0.0254, 0.726], ["O", 0.5732, 0.7713, 0.4647], ["O", 0.7927, 0.0057, 0.3027], ["N", 0.6959, 0.1272, 0.4083], ["O", 0.6191, 0.5008, 0.3475], ["O", 0.0441, 0.9714, 0.7888], ["O", 0.0845, 0.3028, 0.2361], ["Dy", 0.1552, 0.3032, 0.6688], ["Dy", 0.6537, 0.9702, 0.5138], ["N", 0.6703, 0.7038, 0.7829], ["N", 0.8343, 0.9192, 0.6992], ["O", 0.2201, 0.1055, 0.8813], ["O", 0.7793, 0.8671, 0.8702], ["Al", 0.3043, 0.1524, 0.6407], ["O", 0.958, 0.7788, 0.4653], ["Dy", 0.9371, 0.6393, 0.5341], ["O", 0.6166, 0.08, 0.6553], ["O", 0.371, 0.4429, 0.3143], ["O", 0.0169, 0.6864, 0.6242], ["O", 0.4581, 0.1121, 0.3591], ["O", 0.2061, 0.6294, 0.5669], ["N", 0.5703, 0.6485, 0.6656], ["Dy", 0.415, 0.1326, 0.5106], ["O", 0.1461, 0.191, 0.3502], ["Al", 0.8031, 0.6039, 0.3399], ["O", 0.6524, 0.0138, 0.7729], ["Dy", 0.0134, 0.1624, 0.5142], ["Al", 0.1008, 0.925, 0.4959], ["O", 0.3869, 0.6858, 0.8044], ["Dy", 0.6817, 0.2903, 0.3609], ["O", 0.6319, 0.7334, 0.2515], ["O", 0.0062, 0.4822, 0.7444], ["O", 0.8714, 0.6624, 0.9031], ["N", 0.1735, 0.5989, 0.3438], ["N", 0.4666, 0.5817, 0.5578], ["N", 0.9422, 0.3104, 0.3328], ["O", 0.1946, 0.8528, 0.3655], ["Al", 0.3127, 0.8032, 0.5105], ["N", 0.0113, 0.1924, 0.7473], ["Dy", 0.1906, 0.8798, 0.658], ["Al", 0.633, 0.6899, 0.5938], ["Dy", 0.1916, 0.4937, 0.4995], ["Dy", 0.6039, 0.8281, 0.8189], ["N", 0.3699, 0.3361, 0.6417], ["N", 0.1535, 0.4171, 0.8234], ["Al", 0.6296, 0.4231, 0.5], ["Al", 0.5973, 0.5259, 0.7975], ["Dy", 0.7915, 0.4324, 0.7449], ["O", 0.9365, 0.2708, 0.6438], ["N", 0.8779, 0.5164, 0.3738], ["Dy", 0.7792, 0.7873, 0.436], ["N", 0.3289, 0.0394, 0.5943], ["N", 0.1832, 0.3335, 0.561], ["Dy", 0.232, 0.2349, 0.2676], ["Al", 0.4845, 0.5269, 0.3695], ["Dy", 0.8561, 0.1989, 0.2612], ["O", 0.0336, 0.9864, 0.5428], ["Dy", 0.2208, 0.9596, 0.8172], ["O", 0.4451, 0.8543, 0.3723], ["Dy", 0.8814, 0.124, 0.3853], ["O", 0.2487, 0.8518, 0.7451], ["O", 0.4638, 0.3431, 0.5286], ["N", 0.4451, 0.4547, 0.8428], ["O", 0.0457, 0.3012, 0.4436], ["O", 0.8575, 0.9961, 0.4546], ["Al", 0.5072, 0.5956, 0.4867], ["O", 0.6161, 0.3087, 0.4491], ["O", 0.7448, 0.5196, 0.817], ["O", 0.8135, 0.4399, 0.6563], ["O", 0.3318, 0.4345, 0.7395], ["N", 0.7698, 0.4281, 0.5395], ["N", 0.381, 0.5123, 0.4298], ["Dy", 0.9046, 0.9072, 0.6116], ["Al", 0.718, 0.737, 0.7116], ["N", 0.3877, 0.8677, 0.2705], ["O", 0.79, 0.6766, 0.5974], ["Dy", 0.8202, 0.4436, 0.8817], ["N", 0.1222, 0.0563, 0.6677], ["Dy", 0.3865, 0.6866, 0.6184], ["Al", 0.4703, 0.9976, 0.6033], ["O", 0.2214, 0.5279, 0.6663], ["Dy", 0.1641, 0.216, 0.8174], ["O", 0.5812, 0.1142, 0.5525], ["Al", 0.3679, 0.3937, 0.5708], ["O", 0.6562, 0.583, 0.4763], ["O", 0.344, 0.1997, 0.7913], ["N", 0.2853, 0.6902, 0.4548], ["O", 0.3773, 0.8627, 0.6553], ["N", 0.8031, 0.6166, 0.2651], ["Dy", 0.5722, 0.8486, 0.3006], ["Dy", 0.4692, 0.9897, 0.7253], ["O", 0.4477, 0.2969, 0.2423], ["Dy", 0.8788, 0.7617, 0.8244], ["Al", 0.2831, 0.7842, 0.3315], ["O", 0.8455, 0.7742, 0.3548], ["Al", 0.844, 0.6044, 0.6476], ["Dy", 0.8485, 0.8414, 0.2717], ["N", 0.7167, 0.8729, 0.5761], ["H", 0.8559, 0.5852, 0.2425], ["H", 0.341, 0.8223, 0.2356], ["H", 0.1037, 0.9966, 0.2488], ["H", 0.1233, 0.3988, 0.2413], ["H", 0.4686, 0.5049, 0.8787], ["H", 0.4683, 0.0065, 0.8717], ["H", 0.9593, 0.7159, 0.9191], ["H", 0.8127, 0.9064, 0.9048]]}, "definitions": "The barrier for holes is the channel's valence edge less the insulator's, and that for electrons is the insulator's conduction edge less the channel's. By our own rule, the glass's valence edge passes over one filled level for every 20 anions, which in oxides usually puts it 0.2 to 0.7 eV under the highest, and with nitrogen can put it further. Its conduction edge passes over up to as many empty levels that are spread over fewer than ten atoms.", "run_times": ["r²SCAN and HSE06 on the channel in our DFT code, 2 runs (3 to 12 atoms): 10 to 58 s each on 16 vCPUs (AMD EPYC).", "melt, quench and vibrations of the glass with PET-MAD, 6 runs (108 atoms): 2,510 to 3,052 s each on 4 vCPUs (AMD EPYC).", "r²SCAN relaxation of the glass in our DFT code, 6 runs (108 atoms): 122 to 283 s each on 16 vCPUs (AMD EPYC).", "levels of the glass in our DFT code, once with HSE06 and twice with dielectric-dependent PBE0, 6 runs (108 atoms): 215 to 711 s each on 16 vCPUs (AMD EPYC, Intel Xeon).", "melt and quench of the film with PET-MAD, 16 runs (143 atoms): 2,087 to 2,747 s each on 4 vCPUs (AMD EPYC).", "relaxation of the sheet on the film with PET-MAD and D3, 16 runs (179 atoms): 453 to 645 s each on 4 vCPUs (AMD EPYC).", "r²SCAN+rVV10 relaxation of the stack in our DFT code, 16 runs (179 atoms): 103 to 230 s each on 16 vCPUs (AMD EPYC, Intel Xeon)."]}